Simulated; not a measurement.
{"formula": "AlN", "crystal": "AlN", "space_group": "P6_3mc", "property": "how much a point defect lowers the lattice thermal conductivity", "of": {"defect": "P between the atoms", "charge": -1, "unpaired_electrons": 0, "masses_amu": {"P": 31.0}, "1e20_per_cm3_as_percent_of_the_atoms": 0.1}, "series": ["Defects between the atoms in AlN, at a charge of −1, as scatterers of heat", "P between the atoms in AlN, at each charge, as a scatterer of heat", "P between the atoms in different crystals, at a charge of −1, as a scatterer of heat"], "method": {"programs": "VASP 6.6.1 for the forces, phono3py 4.13 for three-phonon scattering and the Boltzmann equation, FourPhonon 1.3 for four-phonon scattering, and our own scripts for the sum over the three lowest branches, isotope scattering (by Tamura's formula), relaxations, force constants and T-matrix", "steps": ["The defect's spin and starting structure were taken from a separate search of ours in VASP, among several structures.", "It was relaxed in r²SCAN in supercells of 72 and 192 sites, and from r²SCAN's structure in HSE06 and in PBEsol in 72, each at that method's own lattice constants, in a uniform background charge. Since one k-point can distort a defect in the small supercell, r²SCAN relaxed it there with 3 symmetric ones, and the force that one alone then leaves was taken out of the other two methods' relaxations. Its distances and stretching constants are given for the large supercell in r²SCAN, and for the small one in the other two.", "In each of those, force constants were calculated for the guest and its first neighbours, and for any far-moved or spin-bearing atoms and their neighbours, by moves of ±0.02 Å, with symmetry used for equivalent atoms. In r²SCAN's small supercell that was done for the nearest 17 atoms, out to about the second neighbours, and every method takes the outer ones' part from there. HSE06 and PBEsol take the change from the small supercell to the large one from r²SCAN. Further out, to about 9 Å, the change in the force constants comes from the defect's strain and the pure crystal's third-order constants.", "Each phonon's rate of scattering is the T-matrix's, which holds to all orders for one defect in an endless crystal (after Mingo and others, 2010). It's averaged over the defect's orientations, multiplied by the concentration, and added to the phonon's other rates. A rate that is given for a frequency is a weighted mean over the phonons within about 12% of it, each scaled to it as the fourth power (or within about 20% and as the square, for the pure crystal's). So near a sharp resonance it can be far from the rate at that very frequency. Mass and bonds interfere, so their separate parts don't add up to the whole. A resonance here is a frequency at which one scattering channel's phase shift rises through an odd multiple of π/2, where that channel scatters as strongly as it can. It may be sharp or very broad, and is counted only if the shift goes on by at least 0.1π before it falls back. The shifts are found with the crystal's spectrum smoothed over about 0.2% of its highest frequency, so a resonance that needs a sharper feature of that spectrum, such as a flat band's edge, isn't counted. In 200 tests on coarser grids of frequencies and wavevectors, 96% gave the same result within 3%. In the others the lowest resonance moved by up to 60%, or was found on only one grid.", "The pure crystal was relaxed in each method, at 0 K and with no thermal expansion. HSE06's was relaxed in r²SCAN with the hybrid's change in the forces and stress added, as found in a supercell of 72 atoms.", "Its harmonic force constants come from moving each atom by ±0.02 Å, in r²SCAN in a supercell of 192 atoms. HSE06's and PBEsol's are those, plus the method's own difference from r²SCAN in 72 atoms. Each supercell has one k-point, away from Γ, and a cutoff of 420 eV. The dipoles' long-range part has VASP's Born charges in PBEsol, and the electronic permittivity in r²SCAN from our DFT code. It's multiplied by 1.01 in HSE06 and 0.92 in PBEsol, as fitted to their distant force constants.", "Its third- and fourth-order constants were fitted to the forces in small, randomly shaken supercells, in r²SCAN and in PBEsol. HSE06 has no fit of its own. It takes r²SCAN's, with the third order multiplied by 0.99, the ratio of the two methods' cubic forces in one shaken supercell.", "The conductivity is the lattice's alone, with three-phonon, four-phonon and natural isotope scattering, and is a mean over directions unless one is named. Relaxation times were summed over a mesh of 10,625 wavevectors, except in the three lowest branches, which our own script summed over 6,000 distinct ones that crowd towards Γ. There the three- and four-phonon rates are interpolated, with the three-phonon ones near Γ calculated on meshes two and four times as fine. For longer waves than were calculated, both are taken to fall as the square of the frequency. What the full solution of the Boltzmann equation adds to the relaxation times' result was taken from a mesh of 2,025 wavevectors, and the tunnelling between branches was added."], "known_error": "This method missed our pass mark against measurements at 300 K. For 11 impurities that give few free carriers, r²SCAN's added thermal resistivity is typically off by a factor of 1.6, either way, where the mark was 1.5. The worst three are off by 2.5 to 3, and the conductivity itself typically by 22%. Of 21 pairs of their samples that differ clearly, 15 are in the right order. A twelfth impurity gave no result. No interstitial is in that check. It's much worse for dopants that give free carriers. For five in Si, 3C-SiC and GaN, the measured added resistivity is typically four times r²SCAN's, and can be far more, probably because the carriers' own scattering is left out. So these values aren't those of a crystal with that many free carriers. The change in the force constants is cut off beyond the nearest atoms, in every method alike. Against r²SCAN's own forces for a frozen sound wave, on ten dopants, that put the bonds' part of the scattering off by about 10% in the middle of the acoustic band, and by a typical factor of 1.5 (2.7 at worst) at the lowest frequencies tested, either way. Against published calculations of 12 defects, r²SCAN's added resistivity is within 40% for nine. For three shallow dopants it's about two to four times smaller than theirs, which we haven't explained."}, "results": {"r²SCAN": {"mean_conductivity_at_300_K_without_free_carriers_W_per_m_K": {"pure": 339, "1e17 per cm³": 336, "1e18 per cm³": 313, "1e19 per cm³": 220, "1e20 per cm³": 85.8, "1e21 per cm³": 22.9}, "defects_per_cm3_that_lower_it_by": {"a tenth": 1.4e+18, "half": 2.3e+19}, "with_1e20_defects_per_cm3": {"fall_at_300_K_percent": 75, "added_thermal_resistivity_at_300_K_m_K_per_kW": 8.7, "conductivity_at_300_K_with_part_of_the_scattering_W_per_m_K": {"the change of the bonds alone, as if the guest had no mass": 92.2}, "other_conductivities_W_per_m_K": {"across c, at 300 K": {"pure": 347, "with_defects": 83.0}, "along c, at 300 K": {"pure": 324, "with_defects": 91.3}, "at 200 K": {"pure": 724, "with_defects": 106}, "at 400 K": {"pure": 219, "with_defects": 73.2}, "at 600 K": {"pure": 129, "with_defects": 57.1}, "with boundaries that limit free paths to 20 nm, at 300 K": {"pure": 36.8, "with_defects": 24.4}, "with boundaries that limit free paths to 100 nm, at 300 K": {"pure": 103, "with_defects": 43.5}, "with boundaries that limit free paths to 1000 nm, at 300 K": {"pure": 227, "with_defects": 59.4}}, "below_which_half_of_the_heat_is_carried_by_relaxation_times_at_300_K": {"frequency_THz": {"pure": 5.4}, "free_path_nm": {"pure": 280}}, "mean_scattering_rates_of_phonons_at_300_K_per_ns": {"2 THz": {"by_the_defects": 17, "by_their_bonds_alone": 8.5, "in_the_pure_crystal": 3.2}, "3 THz": {"in_the_pure_crystal": 7.0}, "4 THz": {"by_their_bonds_alone": 190, "in_the_pure_crystal": 13}, "6 THz": {"in_the_pure_crystal": 32}, "8 THz": {"in_the_pure_crystal": 63}, "12 THz": {"in_the_pure_crystal": 150}}}, "lowest_resonance": {"frequency_THz": 2.7}, "the_guest's_neighbours": [{"to": "1 N", "distance_Å": 1.71, "stretching_constant_eV_per_Å2": 23.9}, {"to": "1 Al", "distance_Å": 2.14, "stretching_constant_eV_per_Å2": 16.9}, {"to": "1 Al", "distance_Å": 2.15, "stretching_constant_eV_per_Å2": 15.8}, {"to": "1 Al", "distance_Å": 2.42, "stretching_constant_eV_per_Å2": 3.1}, {"to": "1 Al", "distance_Å": 2.44, "stretching_constant_eV_per_Å2": 3.1}], "principal_stiffnesses_against_moving_that_atom_alone_eV_per_Å2": {"P": [6.0, 30.5, 36.8]}}, "HSE06": {"mean_conductivity_at_300_K_without_free_carriers_W_per_m_K": {"pure": 334, "1e17 per cm³": 331, "1e18 per cm³": 310, "1e19 per cm³": 220, "1e20 per cm³": 88.2, "1e21 per cm³": 24.4}, "defects_per_cm3_that_lower_it_by": {"a tenth": 1.5e+18, "half": 2.4e+19}, "with_1e20_defects_per_cm3": {"fall_at_300_K_percent": 74, "added_thermal_resistivity_at_300_K_m_K_per_kW": 8.3, "conductivity_at_300_K_with_part_of_the_scattering_W_per_m_K": {"the change of the bonds alone, as if the guest had no mass": 95.6}, "other_conductivities_W_per_m_K": {"across c, at 300 K": {"pure": 342, "with_defects": 85.4}, "along c, at 300 K": {"pure": 320, "with_defects": 93.9}, "at 200 K": {"pure": 712, "with_defects": 111}, "at 400 K": {"pure": 216, "with_defects": 74.6}, "at 600 K": {"pure": 127, "with_defects": 57.7}, "with boundaries that limit free paths to 20 nm, at 300 K": {"pure": 36.8, "with_defects": 24.4}, "with boundaries that limit free paths to 100 nm, at 300 K": {"pure": 102, "with_defects": 43.3}, "with boundaries that limit free paths to 1000 nm, at 300 K": {"pure": 224, "with_defects": 59.7}}, "below_which_half_of_the_heat_is_carried_by_relaxation_times_at_300_K": {"frequency_THz": {"pure": 5.3}, "free_path_nm": {"pure": 280}}, "mean_scattering_rates_of_phonons_at_300_K_per_ns": {"2 THz": {"in_the_pure_crystal": 3.3}, "3 THz": {"in_the_pure_crystal": 7.1}, "4 THz": {"in_the_pure_crystal": 14}, "6 THz": {"in_the_pure_crystal": 32}, "8 THz": {"in_the_pure_crystal": 65}, "12 THz": {"in_the_pure_crystal": 150}}}, "lowest_resonance": {"frequency_THz": 2.9}, "the_guest's_neighbours": [{"to": "1 N", "distance_Å": 1.71, "stretching_constant_eV_per_Å2": 23.9}, {"to": "1 Al", "distance_Å": 2.14, "stretching_constant_eV_per_Å2": 17.0}, {"to": "1 Al", "distance_Å": 2.15, "stretching_constant_eV_per_Å2": 15.3}, {"to": "2 Al"}], "principal_stiffnesses_against_moving_that_atom_alone_eV_per_Å2": {"P": [5.5, 30.6, 37.9]}}, "PBEsol": {"mean_conductivity_at_300_K_without_free_carriers_W_per_m_K": {"pure": 308, "1e17 per cm³": 305, "1e18 per cm³": 285, "1e19 per cm³": 201, "1e20 per cm³": 79.5, "1e21 per cm³": 21.5}, "defects_per_cm3_that_lower_it_by": {"a tenth": 1.4e+18, "half": 2.3e+19}, "with_1e20_defects_per_cm3": {"fall_at_300_K_percent": 74, "added_thermal_resistivity_at_300_K_m_K_per_kW": 9.3, "conductivity_at_300_K_with_part_of_the_scattering_W_per_m_K": {"the change of the bonds alone, as if the guest had no mass": 85.1}, "other_conductivities_W_per_m_K": {"across c, at 300 K": {"pure": 314, "with_defects": 76.8}, "along c, at 300 K": {"pure": 297, "with_defects": 84.7}, "at 200 K": {"pure": 644, "with_defects": 97.8}, "at 400 K": {"pure": 201, "with_defects": 67.8}, "at 600 K": {"pure": 118, "with_defects": 52.7}, "with boundaries that limit free paths to 20 nm, at 300 K": {"pure": 35.5, "with_defects": 23.6}, "with boundaries that limit free paths to 100 nm, at 300 K": {"pure": 97.6, "with_defects": 41.5}, "with boundaries that limit free paths to 1000 nm, at 300 K": {"pure": 211, "with_defects": 56.2}}, "below_which_half_of_the_heat_is_carried_by_relaxation_times_at_300_K": {"frequency_THz": {"pure": 5.2}, "free_path_nm": {"pure": 260}}, "mean_scattering_rates_of_phonons_at_300_K_per_ns": {"2 THz": {"by_the_defects": 21, "by_their_bonds_alone": 9.0, "in_the_pure_crystal": 3.7}, "3 THz": {"in_the_pure_crystal": 7.8}, "4 THz": {"by_the_defects": 230, "in_the_pure_crystal": 15}, "6 THz": {"in_the_pure_crystal": 36}, "8 THz": {"by_their_bonds_alone": 190, "in_the_pure_crystal": 70}, "12 THz": {"by_their_bonds_alone": 150}}}, "the_guest's_neighbours": [{"to": "1 N", "distance_Å": 1.73, "stretching_constant_eV_per_Å2": 21.1}, {"to": "1 Al", "distance_Å": 2.15, "stretching_constant_eV_per_Å2": 15.8}, {"to": "1 Al", "distance_Å": 2.17, "stretching_constant_eV_per_Å2": 14.4}, {"to": "2 Al"}], "principal_stiffnesses_against_moving_that_atom_alone_eV_per_Å2": {"P": [4.9, 27.4, 35.1]}}}, "structure": {"host": {"cell_in_Å": {"r²SCAN": {"a": 3.105, "c": 4.976}, "HSE06": {"a": 3.104, "c": 4.975}, "PBEsol": {"a": 3.113, "c": 4.982}}, "sites_in_r²SCAN": [["Al", "2b", 0.3333, 0.6667, 0.0017], ["N", "2b", 0.3333, 0.6667, 0.3833]], "starting_structure": "a measured one from the Crystallography Open Database"}, "the_guest's_place_in_r²SCAN_as_fractions_of_the_cell": [0.385, 0.619, 0.32], "nearby_atoms_in_r²SCAN_in_Å_from_the_guest_with_x_along_a_and_y_in_the_plane_of_a_and_b": [["P", 0.0, 0.0, 0.0], ["N", -0.94, 0.53, 1.32], ["Al", 1.64, -0.96, 0.98], ["Al", -0.29, 0.16, -2.12], ["Al", -0.25, 2.16, 1.07], ["Al", -2.01, -0.87, 1.08], ["N", 1.36, -0.79, -2.3], ["N", 1.41, -2.69, 0.31], ["N", 3.03, 0.11, 0.31], ["N", -0.26, 2.02, -2.36], ["N", -1.89, -0.8, -2.36], ["Al", -0.33, 0.18, 3.15], ["N", 1.34, 2.86, 0.34], ["N", -1.81, -2.6, 0.34], ["N", 1.35, -0.78, 2.82], ["Al", 2.86, 0.12, -1.59], ["Al", 1.32, -2.55, -1.59]]}, "notes": {"on all the methods": ["These values are for this defect alone, spread at random, with no clusters or precipitates. The higher concentrations may be far more than the crystal can dissolve.", "A charged defect comes with free carriers or with other defects that balance its charge, and their own scattering is left out, as is any heat that carriers conduct. For a shallow dopant, the free carriers can scatter more than the dopant does.", "The charge's pull on the ions is included only within the supercell. In 16 tests in r²SCAN, carrying it on to 11 Å by Coulomb's law typically raised the added resistivity by about 10% (from −4 to +21%), so it's probably a little low here, unless other charges screen that pull. The rates at the lowest frequencies typically rose by half, and at most nearly threefold, while some others fell. In 56 more tests it moved the lowest resonance by over 10% in about a tenth, and at most by a factor of two.", "Spin–orbit coupling is left out.", "In r²SCAN, the added resistivity at 1e20 per cm³ changes by 2.2% without the finest mesh of wavevectors, by relaxation times, and by 4.2% if the second neighbours' own force constants come from the strain alone.", "The pure crystal's own force constants and scattering rates were calculated once beforehand, in 203 core-hours, which the runs below leave out.", "VASP prints its BRMIX warning once in a charged cell's first, rough run, since that starts from neutral atoms' density. That one is harmless."]}, "run_times": ["r²SCAN relaxation in VASP, 3 runs (73 to 193 atoms): 470 to 1,577 s each on 32 vCPUs (AMD EPYC, Intel Xeon).", "r²SCAN relaxation in VASP (73 atoms): 60 s on 16 vCPUs (Intel Xeon).", "r²SCAN force constants in VASP (73 atoms): 2,448 s on 16 vCPUs (Intel Xeon).", "the change in the force constants, and the supercell's stability, 5 runs: 1 to 2 s each on 4 vCPUs (AMD EPYC, Intel Xeon).", "r²SCAN force constants in VASP, 7 runs (193 atoms): 1,130 to 2,154 s each on 32 vCPUs (AMD EPYC, Intel Xeon).", "the T-matrix, and the Boltzmann equation in phono3py, 3 runs: 186 to 247 s each on 16 vCPUs (AMD EPYC, Intel Xeon).", "the scattering's phase shifts, for any resonances, 3 runs: 56 to 86 s each on 16 vCPUs (AMD EPYC, Intel Xeon).", "HSE06 relaxation in VASP (73 atoms): 467 s on 16 vCPUs (AMD EPYC).", "HSE06 force constants in VASP, 2 runs (73 atoms): 2,195 to 2,831 s each on 16 vCPUs (AMD EPYC).", "PBEsol relaxation in VASP (73 atoms): 119 s on 16 vCPUs (AMD EPYC).", "PBEsol force constants in VASP (73 atoms): 813 s on 16 vCPUs (AMD EPYC)."]}